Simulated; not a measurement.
{"formula": "Tl2Hg3S4", "space_group": "C2/c", "property": "an insulator's quasiparticle gap, as photoemission measures it", "method": {"name": "G₀W₀, starting from the crystal as relaxed in r²SCAN+rVV10", "program": "dft", "settings": {"start": "r²SCAN"}, "as_run": ["G₀W₀ from r²SCAN, by the DFT code, on the structure that r²SCAN+rVV10 relaxed in the DFT code, with the screening's full dependence on frequency and without spin–orbit coupling or phonons."], "by_quantity": ["band gap, least direct gap: G₀W₀ from r²SCAN"], "in_general": "One step of many-body perturbation theory corrects a starting functional's band edges for screened exchange and correlation. Excitons, phonons and spin–orbit coupling, which usually lower absorption edges, are left out. Started from r²SCAN it averaged 0.1 eV above 24 simple solids' measured gaps, and started from HSE06 0.3, scattering by 0.2. From r²SCAN, shallow filled d levels left gaps too narrow, by 1.4 eV in CuCl and 0.5 in ZnO, probably partly because our basis is incomplete. The DFT code calculates the quasiparticle levels. Our own scripts extrapolate them in plane waves and k-points, interpolate the corrections onto the crystal's denser bands, and for heavy atoms may estimate spin–orbit coupling from its effect in r²SCAN."}, "notes": ["G₀W₀ from r²SCAN, by the DFT code, on the structure that r²SCAN+rVV10 relaxed in the DFT code, with the screening's full dependence on frequency and without spin–orbit coupling or phonons."], "caution": "Some of these results are doubtful; see the notes after them.", "structure": {"cell": {"a": 11.538, "b": 6.734, "c": 12.999, "beta": 114.91}, "sites": [["Tl", "8f", 0.1744, 0.0786, 0.0499], ["Hg", "4e", 0, 0.125, 0.25], ["Hg", "8f", 0.059, 0.3869, 0.6527], ["S", "8f", 0.0888, 0.3516, 0.4265], ["S", "8f", 0.1804, 0.1117, 0.7556]], "relaxed_in": "r²SCAN+rVV10", "starting_structure": "a measured one from the Crystallography Open Database"}, "values": {"band_gap_by_G₀W₀_from_r²SCAN_in_eV": 2.48, "least_direct_gap_by_G₀W₀_from_r²SCAN_in_eV": 2.62, "excess_of_the_least_direct_gap_over_the_band_gap_by_G₀W₀_from_r²SCAN_in_eV": 0.15}, "notes_on_the_results": {"notes": ["Band gap by G₀W₀: 2.48 eV, indirect, from the zone-boundary point k = (0.5, 0.5, 0) to Γ. The least direct gap is 2.62 eV, at the zone-boundary point k = (0.5, 0.5, 0). Here k is in the reciprocal axes of the conventional cell.", "In r²SCAN without rVV10, G₀W₀'s two edge states lie 1.81 eV apart. The quasiparticles' weights Z are 0.76 at the top and 0.79 at the bottom.", "Convergence: 15 k-points, with the screening and the empty bands cut off at 100 eV, give an unconverged 2.45 eV. Extrapolating the mesh, from 4 and 15 points, changes that by +0.01 eV. Extrapolating the basis, by runs with harder PAW files and cutoffs of up to 260 eV on a coarser mesh, and by a remainder that is fitted to higher cutoffs in small cells, changes it by +0.02 eV. An edge lies between the mesh's points, where the correction is interpolated. The numerical error is about ±0.06 eV, mostly from the basis.", "Spin–orbit coupling changes r²SCAN's gap by under 0.02 eV."], "on_the_method": {"caveats": ["An edge lies between the mesh's points, where the correction is interpolated. The numerical error is about ±0.06 eV, mostly from the basis."], "uncertainty_of_the_calculation": {"band gap": "0.06 eV"}}}, "run_times": {"this_calculation": ["G₀W₀@r²SCAN quasiparticle energies with their ground state (18 atoms, 4 k-points, 1,150 bands, 100 eV screening cutoff): 43 s on 4 vCPUs (Intel Xeon).", "G₀W₀@r²SCAN quasiparticle energies with their ground state, 3 runs (18 atoms): from 19 s (4 k-points, 1,245 bands, 105 eV screening cutoff) to 65 s (4 k-points, 2,330 bands, 165 eV screening cutoff) on 16 vCPUs, summing to 1.9 min.", "G₀W₀@r²SCAN quasiparticle energies with their ground state (18 atoms, 4 k-points, 4,486 bands, 260 eV screening cutoff): 1.9 min on 60 vCPUs (AMD EPYC).", "r²SCAN+rVV10 single point with band energies, 2 runs (18 atoms, 24 k-points): 12 s (bands at 3 k-points) and 24 s (bands at 2 k-points) on 4 vCPUs (Intel Xeon).", "r²SCAN single point, 2 runs (18 atoms): 11 s (24 k-points) and 25 s (96 k-points) on 4 vCPUs (Intel Xeon 6975P-C).", "r²SCAN single point with band energies, 5 runs (18 atoms, 24 k-points): from 7 s (bands at 2 k-points) to 27 s (bands at 17 k-points) on 4 vCPUs, summing to 96 s.", "r²SCAN+SOC single point with band energies (18 atoms, 24 k-points, with a search for the band edges over many further k-points): 4 s on one H100 GPU.", "Together these used 2.7 vCPU-hours and 4 s of an H100."]}}